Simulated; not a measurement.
{"formula": "Cs2RbTl3Br6", "space_group": "C2/m", "property": "electric field gradients and quadrupole couplings", "method": {"name": "r²SCAN+rVV10", "program": "dft", "known_error": "In our tests on 74 crystals, 83 quadrupole couplings of various elements lay typically 10% from the measured ones, and within 25% four times in five, though small ones can be far off."}, "notes": ["The gradients are for atoms at rest. Vzz is the tensor's principal value of largest size. A coupling is the size of eQVzz/h, for the isotope's tabulated quadrupole moment Q (Stone, IAEA, INDC(NDS)-0833, 2021). A site's number counts its element's sites in the structure's order.", "Spin–orbit coupling is left out, which can move the gradients at and beside Tl. In our tests it moved some heavy elements' by next to nothing, and Bi's in Bi₂Se₃ by over half.", "We haven't compared a gradient at Tl1 and Tl2 with measurement, so the known error doesn't cover it.", "The remaining notes are on the crystal's structure and ground state.", "Without spin–orbit coupling, the gap in r²SCAN+rVV10 of a halide of Tl or Pb is typically about 10% too narrow.", "With spin–orbit coupling a gap in r²SCAN+rVV10 is usually too narrow, so it needn't be nearer the real one than the gap without."], "caution": "Some of these results are doubtful; see the notes after them.", "structure": {"cell": {"a": 21.026, "b": 4.844, "c": 9.681, "beta": 102.41}, "sites": [["Cs", "4i", 0.3337, 0, 0.6738], ["Rb", "2a", 0, 0, 0], ["Tl", "2c", 0, 0, 0.5], ["Tl", "4i", 0.333, 0, 0.17], ["Br", "4i", 0.1605, 0, 0.5903], ["Br", "4i", 0.1656, 0, 0.0597], ["Br", "4i", 0.4931, 0, 0.2509]], "relaxed_in": "r²SCAN+rVV10", "starting_structure": "a calculated one from the Alexandria database"}, "values": {"sites": {"Cs": {"Vzz_1e21_V_per_m2": -2.29, "asymmetry": 0.42, "isotope": "133Cs", "quadrupole_coupling_size_MHz": 0.19, "highest_NQR_line_MHz": 0.04}, "Rb": {"Vzz_1e21_V_per_m2": -1.69, "asymmetry": 0.31, "isotope": "87Rb", "quadrupole_coupling_size_MHz": 5.45, "highest_NQR_line_MHz": 2.77}, "Tl1": {"Vzz_1e21_V_per_m2": -4.48, "asymmetry": 0.28}, "Tl2": {"Vzz_1e21_V_per_m2": 2.49, "asymmetry": 0.81}, "Br1": {"Vzz_1e21_V_per_m2": 0.81, "asymmetry": 0.62, "Vzz_axis": "at 19° to its shortest bond (to Tl)", "isotope": "79Br", "quadrupole_coupling_size_MHz": 6.04, "highest_NQR_line_MHz": 3.21}, "Br2": {"Vzz_1e21_V_per_m2": 0.61, "asymmetry": 0.4, "Vzz_axis": "along b", "isotope": "79Br", "quadrupole_coupling_size_MHz": 4.56, "highest_NQR_line_MHz": 2.34}, "Br3": {"Vzz_1e21_V_per_m2": 0.3, "asymmetry": 0.42, "Vzz_axis": "at 72° to its shortest bond (to Tl)", "isotope": "79Br", "quadrupole_coupling_size_MHz": 2.26, "highest_NQR_line_MHz": 1.16}}}, "ground_state": {"method": "r²SCAN+rVV10", "program": "dft", "energy_above_hull_meV_per_atom": 42, "magnetic_order": "none"}, "notes_on_the_results": {"notes": ["By Löwdin's projections, Br1's p orbital along the axis of Vzz holds 1.79 electrons, and the two across it 1.80 each on average; Br2's p orbital along the axis of Vzz holds 1.80 electrons, and the two across it 1.83 each on average; Br3's p orbital along the axis of Vzz holds 1.85 electrons, and the two across it 1.83 each on average. These counts move charge from anions to cations, so they compare only between sites with like neighbours, and to about 0.03 electron. In our tests an imbalance of under 0.2 electron followed the gradient poorly.", "Where the asymmetry is near 1, Vzz's sign and axis say little."]}, "run_times": {"this_property": ["r²SCAN+rVV10 single point with electric field gradients (12 atoms, 96 k-points): 11 s on 16 vCPUs (Intel Xeon).", "r²SCAN+rVV10 single point (12 atoms, 96 k-points): 16 s on 16 vCPUs (Intel Xeon).", "Together these used 7.2 vCPU-minutes."]}}